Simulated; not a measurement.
{"formula": "C16H17NO", "space_group": "Pc", "property": "relaxed structure and formation energy", "method": {"name": "r²SCAN+rVV10", "program": "dft", "known_error": "On molecular and organic crystals with hydrogen in our tests, none with a Hubbard U, it put 14 formation energies 0.1 eV per atom below their measured enthalpies, and made volumes 5% too small, on average. Its competing phases and elements may have used any of our builds. Put on one zero, their energies agreed within 0.13 meV per atom in nine of ten, but about one magnetic run in fifty ended in another state."}, "notes": ["The hull is built from a list of measured and predicted phases of these elements, in the same method. Most of those were relaxed by a learned potential and then loosely by DFT, which in a few left the potential's cell as it was.", "The formation energy leaves out zero-point energy, which matters with so much hydrogen, and in our tests those of compounds rich in N–H bonds lay 0.06 to 0.19 eV per atom below their measured enthalpies.", "The cohesive energy is relative to free atoms, and not to free molecules.", "An organic compound can lie far above the hull and still keep, since its bonds change only over high barriers.", "The groups are judged by their atoms' distances, and leave out bonds to metals.", "A label such as C1 counts that element's sites, in the structure's order.", "The formation energy is relative to graphite, H₂ molecules, O₂ molecules and N₂ molecules.", "Our list of phases has no other structure of this formula, so none was compared.", "In a crystal of molecules, the gap in r²SCAN+rVV10 was typically 35 to 45% narrower than by G₀W₀ in our tests."], "values": {"formation_energy_eV_per_atom": -0.121, "energy_above_hull_meV_per_atom": 124, "cohesive_energy_eV_per_atom": 5.0, "band_gap_eV": 3.46, "gap_is_direct": false, "least_direct_gap_eV": 3.67, "density_g_per_cm3": 1.31, "volume_Å3_per_atom": 8.67, "magnetic_order": "none", "covalent_groups_of_non_metals_per_formula_unit": {"C16H17NO": 1}, "dimensions_of_bonding": 0, "is_polar": true, "nearest_neighbours_Å": {"H–N": 1.02, "C–H": 1.08, "C–O": 1.23, "C–C": 1.38}, "neighbours": {"C1, C4, C5, C6, C12, C14 and C15": "1 H at 1.08 to 1.09 Å and 2 C at 1.38 to 1.40 Å (C–C–C 119 to 122°)", "C2": "1 O at 1.23 Å, 1 N at 1.36 Å and 1 C at 1.49 Å", "C3": "2 C at 1.40 Å and 1 N at 1.41 Å", "C7, C8, C13 and C16": "3 C at 1.39 to 1.50 Å", "C9, C10 and C11": "3 H at 1.09 to 1.10 Å and 1 C at 1.50 Å", "H1": "1 N at 1.02 Å, facing 1 O at 1.89 Å (N–H···O 167°)", "H2, H3, H4, H5, H6, H7, H8, H9, H10, H11, H12, H13, H14, H15, H16 and H17": "1 C at 1.08 to 1.10 Å", "O": "1 C at 1.23 Å", "N": "1 H at 1.02 Å and 2 C at 1.36 and 1.41 Å (C–N–C 126°)"}, "lowest_mixture_of_other_formulas": [{"formula": "CH4", "space_group": "I-43m", "share_of_atoms": 0.429, "formation_energy_eV_per_atom": -0.258, "structure_is_from": "the Materials Project"}, {"formula": "C", "share_of_atoms": 0.371}, {"formula": "NH3·H2O", "space_group": "Pbca", "share_of_atoms": 0.2, "formation_energy_eV_per_atom": -0.675}], "energy_above_that_mixture_meV_per_atom": 124}, "structure": {"cell": {"a": 5.497, "b": 4.894, "c": 22.8, "beta": 98.2}, "sites": [["C", "2a", 0, 0.0261, 0], ["C", "2a", 0.0063, 0.0732, 0.6907], ["C", "2a", 0.1076, 0.2065, 0.5927], ["C", "2a", 0.1302, 0.4892, 0.8311], ["C", "2a", 0.1465, 0.3816, 0.7756], ["C", "2a", 0.1817, 0.1179, 0.4767], ["C", "2a", 0.2955, 0.3499, 0.5703], ["C", "2a", 0.3285, 0.3078, 0.5109], ["C", "2a", 0.4605, 0.4577, 0.1084], ["C", "2a", 0.5181, 0.4685, 0.4845], ["C", "2a", 0.6016, 0.1088, 0.255], ["C", "2a", 0.7744, 0.2096, 0.8365], ["C", "2a", 0.7886, 0.0967, 0.7808], ["C", "2a", 0.9422, 0.404, 0.8616], ["C", "2a", 0.9602, 0.0193, 0.5578], ["C", "2a", 0.9777, 0.1875, 0.7501], ["H", "2a", 0.064, 0.4618, 0.6637], ["H", "2a", 0.2092, 0.0823, 0.4311], ["H", "2a", 0.2624, 0.3596, 0.3502], ["H", "2a", 0.2937, 0.447, 0.752], ["H", "2a", 0.4051, 0.2446, 0.1], ["H", "2a", 0.4602, 0.5031, 0.6555], ["H", "2a", 0.4776, 0.3126, 0.9854], ["H", "2a", 0.4475, 0.1125, 0.2803], ["H", "2a", 0.5234, 0.4081, 0.4387], ["H", "2a", 0.5307, 0.0628, 0.2089], ["H", "2a", 0.6497, 0.4768, 0.0998], ["H", "2a", 0.702, 0.4386, 0.509], ["H", "2a", 0.6259, 0.1452, 0.8601], ["H", "2a", 0.6829, 0.3127, 0.2555], ["H", "2a", 0.8146, 0.0852, 0.0759], ["H", "2a", 0.8861, 0.1706, 0.9726], ["H", "2a", 0.9266, 0.4909, 0.9047], ["O", "2a", 0.9839, 0.1727, 0.1795], ["N", "2a", 0.0645, 0.2618, 0.6513]], "relaxed_in": "r²SCAN+rVV10", "before_relaxation": {"source": "a measured one from the Crystallography Open Database", "space_group": "Pc", "cell": {"a": 5.809, "b": 4.925, "c": 23.189, "beta": 94.23}, "sites": [["C", "2a", 0, 0.0099, 0], ["C", "2a", 0.0095, 0.0862, 0.6873], ["C", "2a", 0.0961, 0.2228, 0.5893], ["C", "2a", 0.1094, 0.4764, 0.826], ["C", "2a", 0.1311, 0.3809, 0.7715], ["C", "2a", 0.1715, 0.1135, 0.4754], ["C", "2a", 0.2754, 0.3524, 0.5651], ["C", "2a", 0.3144, 0.3043, 0.5066], ["C", "2a", 0.4332, 0.4546, 0.1011], ["C", "2a", 0.497, 0.4573, 0.4783], ["C", "2a", 0.6149, 0.0985, 0.252], ["C", "2a", 0.7729, 0.2012, 0.8304], ["C", "2a", 0.7898, 0.1026, 0.7759], ["C", "2a", 0.9277, 0.3872, 0.8556], ["C", "2a", 0.9566, 0.0403, 0.5569], ["C", "2a", 0.9706, 0.194, 0.7463], ["H", "2a", 0.1176, 0.427, 0.6585], ["H", "2a", 0.198, 0.0739, 0.4373], ["H", "2a", 0.2156, 0.4004, 0.3428], ["H", "2a", 0.2529, 0.4397, 0.7508], ["H", "2a", 0.3746, 0.2728, 0.097], ["H", "2a", 0.4384, 0.4924, 0.641], ["H", "2a", 0.4484, 0.358, 0.9721], ["H", "2a", 0.484, 0.0972, 0.275], ["H", "2a", 0.5224, 0.3746, 0.4418], ["H", "2a", 0.5662, 0.0508, 0.2129], ["H", "2a", 0.5858, 0.462, 0.0879], ["H", "2a", 0.6377, 0.4538, 0.5028], ["H", "2a", 0.6524, 0.1411, 0.8514], ["H", "2a", 0.6822, 0.2766, 0.2528], ["H", "2a", 0.8356, 0.0471, 0.0734], ["H", "2a", 0.9072, 0.1324, 0.9784], ["H", "2a", 0.9088, 0.4519, 0.8927], ["O", "2a", 0.9982, 0.1558, 0.1768], ["N", "2a", 0.0527, 0.2757, 0.6479]]}}, "measured": ["Measured at 295 K: a = 5.809 Å, b = 4.925 Å, c = 23.189 Å and β = 94.23° (Rodrigues et al., Acta Crystallographica E, 2011; COD 2232607). The relaxed volume is 8.2% smaller. In the measured cell, the relaxed fractional coordinates put every atom but H within 0.16 Å of its measured place, and every H within 0.41 Å. A measured place of H is often rough, above all where it was found with X-rays, which hardly see H and put it too near the atom that it is bonded to."], "notes_on_the_results": {"notes": ["DFT reaches this structure both by itself and after a learned potential has taken the relaxation's first steps. No distortion of lower symmetry was looked for, except any that an order of spins or orbitals brings, so the crystal may be unstable against one.", "Its volume ends 8% smaller than in the measured structure from which it began. The calculation leaves out thermal and zero-point expansion.", "The strongest bonds, judged by their lengths, form separate C₁₆H₁₇ON groups, and the shortest contact between those is H–O at 1.89 Å. Between atoms other than H it is O–N at 2.89 Å.", "No moments survive from a start with parallel spins.", "The band gap is indirect, from the zone-boundary point k = (0, 0.5, 0) to the zone-boundary point k = (0.5, 0, 0). The least direct gap lies at the zone-boundary point k = (0.5, 0, 0). Here k is in the reciprocal axes of the conventional cell."]}, "run_times": {"relaxation_and_ground_state": ["The learned potential PET-MAD, first guess at the structure, which DFT may not use (70 atoms): 35 s on 4 vCPUs (Intel Xeon).", "r²SCAN+rVV10 single point, 2 runs (70 atoms, 18 k-points, spin-polarised): 10 to 24 s each on 16 vCPUs.", "r²SCAN+rVV10 relaxation, 5 runs (70 atoms): from 10 s (12 k-points, 5 steps) to 31 s (18 k-points, 13 steps) on 16 vCPUs, summing to 92 s.", "r²SCAN+rVV10 single point with band energies, 3 runs (70 atoms, 18 k-points): from 14 s (bands at 39 k-points) to 17 s (bands at 63 k-points) on 16 vCPUs (AMD EPYC), summing to 46 s.", "Together these used 48 vCPU-minutes."]}}